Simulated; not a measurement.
{"formula": "Sc2Se2S", "space_group": "C2/m", "property": "relaxed structure and formation energy", "method": {"name": "r²SCAN", "program": "dft", "known_error": "On compounds other than oxides and halides in our tests, it missed measured formation enthalpies by 0.06 eV per atom and volumes by 1.6% on average. Its competing phases and elements may have used any of our builds. Put on one zero, their energies agreed within 0.13 meV per atom in nine of ten, but about one magnetic run in fifty ended in another state."}, "notes": ["A learned potential took the relaxation's first steps, and DFT finished it. No distortion of lower symmetry was looked for, except any that an order of spins or orbitals brings, so the crystal may be unstable against one.", "The hull is built from a list of measured and predicted phases of these elements, in the same method. Most of those were relaxed by a learned potential and then loosely by DFT, which in a few left the potential's cell as it was.", "In our tests the cohesive energies of 22 transition metals missed by 0.4 eV per atom on average, and a compound carries its elements' errors in proportion.", "A label such as Sc1 counts that element's sites, in the structure's order.", "The formation energy is relative to hcp Sc (ferromagnetic in r²SCAN, unlike the real metal; the moments lower that metal by about 40 meV per Sc atom), trigonal Se and orthorhombic S₈.", "The gap in r²SCAN is typically 20 to 30% too narrow, by our tests."], "values": {"formation_energy_eV_per_atom": -1.978, "energy_above_hull_meV_per_atom": 68, "cohesive_energy_eV_per_atom": 5.19, "band_gap_eV": 1.2, "gap_is_direct": false, "least_direct_gap_eV": 1.28, "density_g_per_cm3": 3.92, "volume_Å3_per_atom": 23.74, "magnetic_order": "none", "dimensions_of_bonding": 3, "is_polar": false, "nearest_neighbours_Å": {"Sc–S": 2.47, "Sc–Se": 2.63}, "neighbours": {"Sc1": "2 S at 2.47 Å (89° apart) and 4 Se (2 at 2.73, 1 at 2.79 and 1 at 2.89 Å) [ScS₂Se₄ octahedron, angles 83 to 100°]", "Sc2": "1 S at 2.49 Å and 5 Se at 2.63 to 2.79 Å [ScSSe₅ octahedron, angles 87 to 96°]", "Se1": "5 Sc (2 at 2.72, 2 at 2.79 and 1 at 2.89 Å)", "Se2": "4 Sc (1 at 2.63 and 3 at 2.73 Å)", "S": "3 Sc (2 at 2.47 and 1 at 2.49 Å)"}, "shortest_distances_of_other_pairs_Å": {"Sc–Sc": 3.51}, "lowest_mixture_of_other_formulas": [{"formula": "Sc2Se3", "space_group": "Fddd", "share_of_atoms": 0.667, "formation_energy_eV_per_atom": -1.97, "structure_is_from": "the Materials Project"}, {"formula": "Sc2S3", "space_group": "Fddd", "share_of_atoms": 0.333, "formation_energy_eV_per_atom": -2.197, "structure_is_from": "the Materials Project"}], "energy_above_that_mixture_meV_per_atom": 68}, "structure": {"cell": {"a": 12.146, "b": 5.434, "c": 7.76, "beta": 112.04}, "sites": [["Sc", "4i", 0.0078, 0, 0.279], ["Sc", "4i", 0.3284, 0, 0.9026], ["Se", "4i", 0.1663, 0, 0.0789], ["Se", "4i", 0.4914, 0, 0.756], ["S", "4i", 0.154, 0, 0.602]], "relaxed_in": "r²SCAN", "before_relaxation": {"source": "a calculated one from the Alexandria database", "space_group": "C2/m", "cell": {"a": 12.163, "b": 5.459, "c": 7.784, "beta": 112.19}, "sites": [["Sc", "4i", 0.0073, 0, 0.2785], ["Sc", "4i", 0.3287, 0, 0.9033], ["Se", "4i", 0.167, 0, 0.0807], ["Se", "4i", 0.4911, 0, 0.7541], ["S", "4i", 0.1541, 0, 0.6019]]}}, "notes_on_the_results": {"notes": ["Through its 4 Se and 2 S, Sc1 shares edges with 7 Sc, and corners with 4 Sc (Sc–S/Se–Sc 168 to 177°). Through its 5 Se and 1 S, Sc2 shares edges with 8 Sc, and corners with 4 Sc (Sc–S/Se–Sc 170 to 177°).", "Another structure of this formula, one from Alexandria in space group Immm, lies 33 meV per atom below the crystal. That structure has a formation energy of −2.011 eV per atom and 23.2 Å³ per atom, and is listed with 5 atoms in its primitive cell. On its own mesh of k-points, that structure's gap is 0.8 eV in r²SCAN (a full calculation, which looks between those k-points, may find it up to 1 eV narrower, or closed).", "No moments survive from a start with parallel spins.", "The band gap is indirect, from Γ to the zone-boundary point k = (1, 0, 0). The least direct gap lies at Γ. Here k is in the reciprocal axes of the conventional cell."]}, "run_times": {"relaxation_and_ground_state": ["The learned potential PET-MAD, first guess at the structure, which DFT may not use (10 atoms): 14 s on 4 vCPUs (AMD EPYC).", "r²SCAN single point, 2 runs (10 atoms): 16 s (36 k-points, spin-polarised) and 17 s (200 k-points) on 4 vCPUs (AMD EPYC).", "r²SCAN relaxation (10 atoms, 36 k-points, 6 steps): 16 s on 4 vCPUs (AMD EPYC).", "r²SCAN single point with band energies (10 atoms, 36 k-points, bands at 92 k-points): 9 s on 16 vCPUs (AMD EPYC).", "r²SCAN single point with band energies (10 atoms, 36 k-points, bands at 16 k-points): 10 s on 4 vCPUs (AMD EPYC).", "Together these used 7.3 vCPU-minutes."]}}